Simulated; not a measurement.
{"film": "amorphous Sn–Zn oxide (Sn:Zn = 1:2)", "defect": "an oxygen vacancy", "series": "Oxygen vacancies in amorphous Sn–Zn oxide (Sn:Zn = 1:2), from site to site", "method": "Plane-wave PAW DFT in our DFT code, at the one k-point (¼, ¼, ¼) and at the film's own fixed lattice. r²SCAN found the structures, with the middle of a smooth cutoff at 330 eV in the searches and then at 540 eV. HSE06, DD-PBE0 and HISS are single points at those structures, at 510 eV. DD-PBE0 has 1/ε∞ = 0.269 of exact exchange, by the film's calculated ε∞, and HISS is a double range-separated hybrid. An even number of electrons was relaxed without spin, and then tested for a lower magnetic state in r²SCAN, but in the hybrids only at saddles with a narrow gap. \"HSE06, relaxed\" is no single point, but has each structure converged again in HSE06. At each charge DFT relaxed starting structures about the site, and for a full shell that stayed there a learned potential proposed more. The lowest form at the site was taken, which needn't be the lowest in the cell. Where hops were searched, it then settled, step by step, into any lower minimum that it reaches with its electrons kept, either over less than 0.2 eV or, if that minimum is no hop away, by a way no higher than its lowest hop. Values are for the settled form unless they say otherwise. A vacancy lies at that O site of the perfect film which is left over when all O are matched to those by the least movement, so it can move while trapped electrons stay on some of the same metals. An ionised one often settles at another site, and its main level then includes that move. Annealing, which wasn't done, would let an ionised one find lower sites and the glass close up further about it, and so raise its levels. Where no other start held two electrons, some moved metals or an O by 1 to 3 Å to make room for them, and how fast such a form arises is unknown. A formation energy has the Fermi level at the conduction edge, counts O from ½O₂ and H from ½H₂ at rest, and has Kumagai and Oba's correction for a charge's images. A level (q/q′) is the Fermi level at which those charges tie. Levels are counted from the same method's conduction edge in the perfect cell, with its atoms at rest, so a negative one is in the gap and a positive one in the band. That edge is at Γ, from a 2×2×2 mesh. Electrons that spread over more than a quarter of the atoms are the band's, and give no value. Atoms' shares and charges, lengths and harmonic wavenumbers are r²SCAN's. A free energy adds the ideal gas and three modes for each atom that comes or goes, and no other change in the film's vibrations or edges. To see whether the glass itself had relaxed, each full shell's form was undone, with any missing O put back in the best of up to 25 holes. A form one hop away wasn't, and may include such a gain. It's the end of one of the lowest few hops, and others may end lower. A metal counts as bonded to O and to H within 2.6 and 2.35 Å for Sn and 2.5 and 2.25 Å for Zn. A bond to O is broken or made if it passes that by 0.15 Å on both sides. Coordinates are in Å from the O, the vacant site, the H or the middle of two H.", "film's_making": "The film is modelled by 6 cubic and periodic cells of 154 atoms, with no surface and no hydrogen of their own. They're fully oxidised (Sn at +4, Zn at +2), so no cation dopes them, and they have no carriers. A learned potential cooled each from a melt, at 30 K/ps from 1,900 to 700 K, at no pressure. Its cations began mixed at random, and cells so small can't show whether they would separate. 1 more of this film's cells was dropped for beginning to crystallise. r²SCAN relaxed the cells to zero pressure, though a cube keeps a shear stress, mostly of 1 to 2 GPa, and aged them: it put a vacancy (neutral, and +2) or a proton at each O, or a hydride beside each metal atom, relaxed, undid that and relaxed again, and kept forms that were over 0.04 eV lower with no O–O or metal–metal bond. A wider search can still find lower ones. A sputtered or ALD film isn't made so, and its structure may differ.", "known_errors": "A random sample of defects was repeated, across some tens of amorphous oxides of In or Sn with various other cations. At the same structures, 34 r²SCAN levels differed in VASP by 0.03 eV, and 70 formation energies by 0.05 (root mean squares; 2 and 4% of the gap). From each method's conduction edge, 136 levels lay on average 0.53 eV higher in r²SCAN than in the RPA with G₀W₀'s edge, and 0.38 higher in HSE06 (20 and 14% of G₀W₀'s gap). DD-PBE0's and HISS's differed from the RPA's by 2 and 4% of it (root mean squares), though their gaps are 19 and 23% wider. None of those was a one-electron level, or that of a hydroxyl's own search. The following tests are of the same methods in amorphous In–Ga–Zn oxides, and not in this film. At 34 sites r²SCAN's search was repeated with twice the effort and another seed. Of their 60 forms, 49 kept their energy within 0.05 eV. Seven came out lower, by up to 0.4 eV (about 30% of r²SCAN's gap), and four higher, by up to 0.75. Forms in five compositions were relaxed again in cells eight times as large, in r²SCAN at the lower cutoff and with no new search. Some bare vacancies then gave their electrons to the band, and fell by 0.4 to 1.5 eV (30% of r²SCAN's gap or more), so the small cell can hold forms that a film wouldn't. They were all three neutral ones whose filled level lay within 0.3 eV of the conduction edge, three of 13 from there to 0.7, and seven of nine at +1 within 0.6, but none of 13 deeper forms. With electrons kept at the defect, 39 levels moved by 0.05 eV (root mean square; 4% of that gap), and 81 formation energies by 0.06, but 20 others, in which more than five atoms move over 0.5 Å, by 0.18 (15%). Where the ionised vacancy barely stays at its site, how far it settles depends on the search. ", "lab_check": "Nothing that this method gives for defects in this film has been checked against measurements. Against six measured amorphous oxides with Sn or Mg, HSE06's gaps were on average 31% too narrow, and HISS's and DD-PBE0's 12 and 15% off (root mean squares). What follows is of the same method in oxides of In, Ga and Zn alone. We found no measured thermodynamic level or formation energy of this defect in an amorphous film, so those and their trends with composition are unchecked. In crystalline ZnO, each method makes the vacancy deep, with no stable +1 charge, as is observed. Its filled level's depth there was 32% (1.0 eV) less than its absorption peak's energy in HSE06, which misses our bar of 0.8 eV, and 9 to 11% less in DD-PBE0 and HISS. With no bar set, 53 neutral vacancies' filled levels in amorphous InGaZnO₄ were compared with the mean optical depths of states in two sorts of transistor, which were put down to vacancies only by comparison with DFT. On average HSE06's were 17 and 31% too shallow, DD-PBE0's 36 and 13% too deep, and HISS's within 15%. HSE06's gap of amorphous InGaZnO₄ is 21% under measured ones, and DD-PBE0's and HISS's are 8 to 9% over.", "cell": {"atoms": "Sn22 Zn44 O88", "side_Å": 12.62, "film's_density_g/cm³": 5.98}, "site": "cell 5, site 129 (Sn2Zn), an O that was chosen at random, apart from its cell's others", "that_O_in_the_perfect_film": {"its_metals_(and_how_many_O_each_has)": "Zn at 2.04 Å (5 O), Sn at 2.06 Å (6 O), Sn at 2.09 Å (5 O)", "Bader_charge_e": -1.28, "electron's_potential_energy_over_the_mean_at_O_eV": -0.05, "atoms_within_3.5_Å_xyz": "O 0.00 0.00 0.00; Zn -0.68 -1.69 0.92; Sn 1.64 0.23 -1.22; Sn -1.57 0.04 -1.37; O 0.06 0.84 -2.49; O -1.96 -1.72 -0.61; Zn 2.19 -0.49 1.87; O 1.98 2.15 -0.57; O 1.78 -1.72 -1.82; O 3.12 -0.33 0.20; O -1.29 -1.15 2.68; O 1.61 1.13 2.55; O -2.93 0.87 1.39; Zn -1.77 2.26 1.74; O 1.20 -2.01 2.43"}, "cell's_gap_eV": {"r²SCAN": 1.12, "HSE06": 2.26, "DD-PBE0": 3.14, "HISS": 3.18, "HSE06, relaxed": 2.33}, "calculated_static_permittivity_in_the_correction": 14.5, "charges": [{"charge": "+2", "starting_structures": "29, of which 3 went to another place or bonding", "film's_change": {"furthest_move": "O by 1.58 Å", "move_over_0.5_Å": "5 O and 5 Zn", "bonds_broken": "7 Zn–O", "bonds_made": "1 Sn–O and 8 Zn–O"}, "atoms_within_3.5_Å_xyz": "O 0.66 -1.26 -0.78; Zn -0.46 -1.76 0.91; Sn 1.75 0.34 -1.10; O -0.09 1.08 -1.85; Sn -1.67 -0.07 -1.53; O -1.95 -1.57 -0.37; O 1.30 1.21 2.45; O -1.22 -1.10 2.60; O 2.14 2.20 -0.53; O -2.83 0.97 1.31; O 1.22 -1.95 2.37; Zn -1.72 2.45 1.45; O 3.35 -0.17 0.06; O -0.11 3.23 0.98", "of_which_the_images'_correction_in_r²SCAN_eV": 0.17, "a_lower_form_one_hop_away": {"hop": "the vacancy moves", "barrier_in_r²SCAN_eV": 0.48}}, {"charge": "+1", "starting_structures": "3, of which 1 gave electrons to the conduction band", "trapped_electrons": {"in_a_bond_or_lone_pair_whose_level_is_mixed_with_r²SCAN's_highest_valence_state,_or_lies_under_it": "Sn with 3 O (and gains 0.66 e)"}, "film's_change": {"furthest_move": "O by 1.33 Å", "move_over_0.5_Å": "2 O and 1 Zn", "bonds_broken": "2 Sn–O and 1 Zn–O", "bonds_made": "1 Sn–O"}, "trapped_electrons'_Kohn–Sham_level_eV": {"HISS": -3.28}, "of_which_the_images'_correction_in_r²SCAN_eV": 0.1}, {"charge": "0", "starting_structures": "33, of which 5 gave electrons to the conduction band", "trapped_electrons": {"in_a_bond_or_lone_pair_whose_level_is_mixed_with_r²SCAN's_highest_valence_state,_or_lies_under_it": "Sn with 3 O (and gains 0.99 e), Zn with 4 O (and gains 0.13 e)", "closest_of_those_metals": "Sn–Zn at 2.88 Å, against 3.16 in the perfect film"}, "has_settled_at_another_O_site": {"Bader_charge_e": -1.29, "electron's_potential_energy_over_the_mean_at_O_eV": 0.06}, "from_the_chosen_site_Å": 3.99, "film's_change": {"furthest_move": "O by 3.67 Å", "move_over_0.5_Å": "2 O and 2 Zn", "bonds_broken": "2 Sn–O and 3 Zn–O", "bonds_made": "2 Sn–O and 3 Zn–O"}, "atoms_within_3.5_Å_xyz": "Sn 0.64 0.24 1.50; Zn 1.95 0.55 -1.05; O 0.35 0.68 -2.36; O -1.13 1.23 1.97; Zn -1.12 -2.51 -0.11; Zn -2.03 1.91 0.40; O 0.28 -1.36 2.58; O 0.74 -2.95 -0.36; O -1.73 -1.88 -1.90; O -2.38 -1.98 1.30; Sn -0.90 -0.64 -3.20; O 2.78 -1.12 -1.66; O -1.35 2.95 -1.13; O -3.40 0.65 0.04", "trapped_electrons'_Kohn–Sham_level_eV": {"DD-PBE0": -2.88, "HISS": -2.67, "HSE06, relaxed": -2.07}, "a_lower_form_one_hop_away": {"hop": "the vacancy moves", "barrier_in_r²SCAN_eV": 1.91}}], "notes": ["At charge +2, the film doesn't go back once the defect is undone, but in r²SCAN stays 0.46 eV over where it began.", "At charge +1, relaxing in HSE06 led to another structure, with a move of 0.7 Å, so that has no value."], "note_on_the_runs": "A run of rough relaxations has up to four, with the time of all and the steps of the longest.", "run_times": ["rough r²SCAN relaxations of a search, in our DFT code, 50 runs (153 to 154 atoms): 73 to 1,848 s each on 4 vCPUs (AMD EPYC, AMD EPYC 9755, Intel Xeon).", "relaxations with a learned potential, and not DFT, 2 runs (153 atoms): 5 to 6 s each on one shared H100.", "r²SCAN relaxation and single point, in our DFT code, 7 runs (153 to 154 atoms): 131 to 576 s each on 8 vCPUs (AMD EPYC, AMD EPYC 9755, Intel Xeon).", "single points in HSE06, DD-PBE0, HISS, with the search for lower states, in our DFT code, 5 runs (153 to 154 atoms): 35 to 125 s each on one H100.", "HSE06 relaxation and single point, in our DFT code, 5 runs (153 to 154 atoms): 20 to 57 s each on one H100.", "the molecule O₂ in each method, in our DFT code (2 atoms): 188 s on 8 vCPUs (Intel Xeon).", "r²SCAN force constants by finite differences, in our DFT code (154 atoms): 196 s on 8 vCPUs (AMD EPYC 9755).", "single points in r²SCAN, HSE06, DD-PBE0, HISS, with the search for lower states, in our DFT code (154 atoms): 103 s on one H100.", "single points in HSE06, with the search for lower states, in our DFT code (154 atoms): 34 s on one H100."]}